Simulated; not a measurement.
{"material": "amorphous SiO₂/largely crystalline HfO₂ with an oxide layer of 75% Tl and 25% Lu", "family": "dipole layers between amorphous silica and largely crystalline hafnia", "design": {"dopant": "Tl", "codopant": "Lu", "share": 25}, "added_cations_1e14_per_cm2": {"Lu": 1.81, "Tl": 5.44}, "method": "Learned potentials made this structure. NEP89 quenched the two films, and PET-MAD relaxed them, and then, with every mass set to 25 u, melted the middle of the stack at 5000 K, held it at 3200 K for 4.5 ps, cooled it to 1400 K in 9 ps and then to 100 K, and relaxed it. r²SCAN at 500 eV (PAW, Γ point, dipole correction) then relaxed it for up to 12 steps, towards 0.12 eV/Å. Atoms tagged 0 stayed where the potentials put them, and those tagged 2 moved as one body. The undoped stacks' and crystalline oxides' values were calculated beforehand in the DFT code, with the same PAW files. A threshold shift is the vacuum step of a blank, which is the same stack with a layer of HfO₂, less this stack's.", "check_against_measurements": "This method missed its check: for six elements, differences between mean shifts were 0.32 V off, where 0.25 was allowed and predicting no change gives 0.44. That supports a large change's direction, and not its size. The other quantities are unchecked. No measured shift was compared for Lu. No measured shift was compared for Tl.", "limits": "There is no silicon channel, gate metal or fixed charge, and the layer was put at the interface by hand. The potentials have no explicit long-range electrostatics. PET-MAD's energies favour large dipoles more than r²SCAN's do, so it probably exaggerates differences between layers. The slab's free faces can set its gap. The melt's height is fixed by an assumed volume for each oxide, which the added thickness mostly repeats.", "note": "This is one small glass. Its step scatters from glass to glass by 0.6 to 1.2 V, depending on the layer, so only the mean of many is a prediction. A state's shares are as the DFT code divides it among the atoms, and another division would give other shares.", "zero_of_the_shifts": "The blank only adds HfO₂ to HfO₂, which should shift nothing, yet its vacuum step lies 0.26 ± 0.05 V from that of the stack with no layer, for an unknown cause. So the zero of these shifts is unsure by about that much, and those from the blank were mostly more negative than the measured ones.", "threshold_shift_of_all_cells_V": {"mean": -0.872, "standard_error": 0.071, "cells": 125, "mean_from_the_stack_with_no_layer": -0.607}, "r2SCAN": {"vacuum_step_hafnia_less_silica_eV": -0.26, "slab_gap_eV": 3.445, "highest_filled_state_shares": {"Si": 0.01, "O": 0.6, "Hf": 0.02, "Tl": 0.34, "Lu": 0.02}, "lowest_empty_state_shares": {"Si": 0.01, "O": 0.39, "Hf": 0.04, "Tl": 0.38, "Lu": 0.19}, "threshold_shift_V": -1.268, "largest_force_left_eV_per_angstrom": 0.097, "dopants": {"Lu": {"effective_coordination_number": 4.79, "oxygen_bond_angstrom": 2.188, "share_of_its_oxygens_on_Si": 0.12, "share_of_its_oxygens_on_Hf": 0.88}, "Tl": {"effective_coordination_number": 2.84, "oxygen_bond_angstrom": 2.552, "share_of_its_oxygens_on_Si": 0.29, "share_of_its_oxygens_on_Hf": 0.82}}, "Si_O_Si_bridges": 46, "oxygens_on_one_Si": 4, "O_O_bonds": 0}, "structure_from_the_learned_potentials": {"cell_angstrom": [10.5, 10.5, 29.0], "elements": "Si O O O O O O O O O Si O Si O O Si Si Si O O O O Si O O O O O Si O O Si O O O Si Si O O O O O O O O Si O Si O O Si Si Si O Si Si Si Si O O Si O O Si O O O Si O O Si O O O Hf Hf Hf O O Hf Hf O O O O Hf O O O Hf O O Hf O O O Hf O O Hf Hf Hf O Hf O O O O Hf O Hf O O O Hf Hf O O O O Hf O Hf O Hf O O O O Hf O O O O O O O Hf O O O O Hf Hf Tl Tl O Tl Lu O Tl O Lu O O O Tl Tl", "tags": "10111111100010110000100100100100111111000100100010111111100011001100011121121111111122221112121212122121122122222111212221212212122211211121122211111111111111", "positions_angstrom": [[6.91, 4.276, 11.49], [1.604, 3.578, 8.552], [9.142, 1.599, 9.5], [10.133, 3.962, 10.179], [7.803, 5.55, 11.994], [8.369, 9.698, 9.79], [4.97, 9.438, 10.593], [6.242, 4.613, 10.032], [4.853, 9.261, 13.244], [5.848, 6.997, 8.915], [1.526, 3.075, 7.019], [8.261, 9.441, 5.288], [9.327, 2.662, 10.688], [1.726, 1.472, 6.953], [8.763, 8.096, 11.853], [9.523, 9.076, 10.775], [8.939, 3.014, 5.934], [4.393, 4.19, 6.961], [9.164, 0.213, 7.411], [5.529, 4.785, 5.902], [3.994, 1.358, 10.393], [5.599, 0.946, 6.116], [9.341, 0.075, 5.793], [10.229, 10.129, 11.726], [7.541, 5.536, 7.472], [2.897, 3.779, 6.355], [3.804, 2.573, 12.785], [0.413, 10.182, 5.531], [8.28, 0.438, 8.731], [3.31, 7.688, 11.802], [4.138, 5.215, 8.194], [7.196, 8.347, 5.92], [1.542, 5.619, 10.627], [6.15, 7.508, 11.724], [0.212, 8.429, 9.888], [0.374, 0.832, 12.587], [1.633, 8.812, 9.22], [5.982, 3.885, 12.711], [1.435, 9.415, 7.771], [3.192, 10.084, 5.883], [8.231, 4.339, 5.23], [10.11, 2.141, 11.995], [5.116, 2.912, 7.657], [6.744, 0.899, 8.446], [8.189, 6.844, 9.797], [7.1, 5.345, 5.912], [7.702, 2.66, 6.957], [7.386, 6.855, 8.416], [2.477, 9.964, 9.954], [7.171, 6.848, 5.232], [1.243, 4.113, 10.045], [5.123, 5.615, 9.41], [2.988, 1.952, 11.568], [7.85, 3.014, 11.204], [4.025, 10.377, 9.684], [7.66, 7.021, 11.349], [4.795, 8.447, 11.869], [1.708, 10.411, 6.515], [7.702, 8.119, 7.449], [9.097, 1.572, 5.142], [5.012, 3.08, 13.749], [4.54, 4.066, 14.906], [4.488, 10.1, 8.112], [6.295, 1.896, 7.254], [2.562, 7.488, 9.268], [1.955, 0.89, 12.231], [5.653, 8.899, 5.938], [4.717, 10.113, 6.503], [10.487, 3.394, 6.445], [2.087, 3.132, 10.972], [2.807, 6.637, 10.631], [4.112, 5.708, 10.635], [4.739, 5.941, 23.858], [1.127, 5.944, 20.156], [5.141, 2.434, 18.552], [6.178, 9.444, 22.331], [10.371, 2.529, 18.566], [6.588, 3.774, 18.011], [9.333, 7.425, 18.606], [7.823, 0.678, 19.802], [2.553, 7.572, 19.777], [3.088, 0.619, 15.216], [1.384, 7.751, 18.124], [3.831, 3.798, 17.916], [2.298, 5.943, 23.807], [0.928, 2.443, 22.326], [9.99, 9.442, 23.858], [5.063, 0.694, 22.04], [3.669, 5.979, 19.556], [4.87, 10.377, 14.901], [6.383, 9.527, 20.18], [10.312, 7.693, 22.043], [5.275, 9.599, 18.231], [5.064, 7.692, 22.044], [6.704, 8.157, 18.001], [10.314, 4.194, 22.042], [10.395, 9.321, 18.599], [2.298, 2.443, 23.799], [9.992, 2.193, 16.53], [8.844, 4.191, 23.435], [6.181, 2.442, 22.336], [7.638, 4.108, 19.649], [9.99, 5.942, 23.857], [7.653, 7.814, 19.698], [4.71, 9.115, 16.417], [5.063, 4.191, 22.043], [2.339, 0.69, 21.844], [9.254, 4.488, 18.5], [0.929, 5.944, 22.332], [2.298, 9.446, 23.804], [3.591, 4.19, 23.432], [7.548, 2.445, 23.814], [7.591, 4.188, 21.851], [7.037, 10.13, 15.193], [2.67, 4.2, 19.648], [0.174, 5.924, 18.16], [7.591, 0.698, 21.851], [8.899, 2.468, 19.975], [7.59, 7.692, 21.85], [4.738, 9.442, 23.855], [3.592, 0.691, 23.429], [6.393, 2.392, 20.211], [6.178, 5.941, 22.333], [10.108, 9.626, 16.541], [3.592, 7.691, 23.433], [7.548, 9.446, 23.804], [0.015, 0.678, 14.124], [2.341, 4.194, 21.845], [3.715, 9.212, 19.497], [8.843, 7.692, 23.434], [9.992, 2.441, 23.855], [10.312, 0.692, 22.04], [8.928, 9.419, 20.054], [1.198, 2.363, 20.164], [4.739, 2.44, 23.858], [3.729, 2.445, 20.059], [1.225, 9.474, 20.189], [2.608, 0.679, 19.673], [7.548, 5.944, 23.806], [6.663, 0.738, 18.03], [6.881, 5.954, 20.126], [2.341, 7.692, 21.849], [0.928, 9.443, 22.33], [8.844, 0.692, 23.434], [7.383, 0.416, 12.791], [5.153, 5.622, 16.917], [9.278, 0.631, 18.402], [7.477, 7.763, 15.632], [1.138, 0.676, 15.925], [1.284, 0.704, 18.15], [9.218, 4.281, 15.211], [5.71, 1.726, 14.322], [8.475, 0.588, 16.41], [0.19, 5.933, 16.209], [1.248, 4.105, 18.213], [4.047, 0.799, 18.135], [1.355, 7.776, 15.333], [2.491, 3.442, 15.741]]}, "structure_after_r2SCAN": {"cell_angstrom": [10.5, 10.5, 29.0], "elements": "Si O O O O O O O O O Si O Si O O Si Si Si O O O O Si O O O O O Si O O Si O O O Si Si O O O O O O O O Si O Si O O Si Si Si O Si Si Si Si O O Si O O Si O O O Si O O Si O O O Hf Hf Hf O O Hf Hf O O O O Hf O O O Hf O O Hf O O O Hf O O Hf Hf Hf O Hf O O O O Hf O Hf O O O Hf Hf O O O O Hf O Hf O Hf O O O O Hf O O O O O O O Hf O O O O Hf Hf Tl Tl O Tl Lu O Tl O Lu O O O Tl Tl", "tags": "10111111100010110000100100100100111111000100100010111111100011001100011121121111111122221112121212122121122122222111212221212212122211211121122211111111111111", "positions_angstrom": [[6.935, 4.266, 11.508], [1.604, 3.578, 8.552], [9.144, 1.601, 9.494], [10.156, 3.94, 10.201], [7.83, 5.546, 11.988], [8.387, 9.688, 9.771], [4.973, 9.429, 10.592], [6.25, 4.609, 10.05], [4.896, 9.218, 13.25], [5.848, 6.997, 8.915], [1.526, 3.075, 7.019], [8.261, 9.441, 5.288], [9.351, 2.637, 10.707], [1.726, 1.472, 6.953], [8.784, 8.085, 11.826], [9.544, 9.062, 10.751], [8.939, 3.014, 5.934], [4.393, 4.19, 6.961], [9.164, 0.213, 7.411], [5.529, 4.785, 5.902], [4.008, 1.36, 10.356], [5.599, 0.946, 6.116], [9.341, 0.075, 5.793], [10.306, 10.095, 11.675], [7.541, 5.536, 7.472], [2.897, 3.779, 6.355], [3.858, 2.563, 12.764], [0.413, 10.182, 5.531], [8.28, 0.438, 8.731], [3.321, 7.686, 11.784], [4.138, 5.215, 8.194], [7.196, 8.347, 5.92], [1.546, 5.623, 10.619], [6.16, 7.484, 11.693], [0.218, 8.39, 9.857], [0.439, 0.782, 12.564], [1.642, 8.796, 9.213], [6.026, 3.873, 12.74], [1.435, 9.415, 7.771], [3.192, 10.084, 5.883], [8.231, 4.339, 5.23], [10.148, 2.091, 11.997], [5.116, 2.912, 7.657], [6.744, 0.899, 8.446], [8.201, 6.825, 9.783], [7.1, 5.345, 5.912], [7.702, 2.66, 6.957], [7.386, 6.855, 8.416], [2.482, 9.947, 9.95], [7.171, 6.848, 5.232], [1.257, 4.11, 10.053], [5.132, 5.606, 9.416], [3.032, 1.96, 11.552], [7.881, 3.013, 11.217], [4.028, 10.367, 9.685], [7.676, 7.01, 11.339], [4.814, 8.431, 11.863], [1.708, 10.411, 6.515], [7.702, 8.119, 7.449], [9.097, 1.572, 5.142], [5.058, 3.034, 13.756], [4.581, 3.99, 14.934], [4.488, 10.1, 8.112], [6.295, 1.896, 7.254], [2.584, 7.479, 9.247], [2.013, 0.877, 12.193], [5.653, 8.899, 5.938], [4.717, 10.113, 6.503], [10.487, 3.394, 6.445], [2.134, 3.151, 10.968], [2.815, 6.636, 10.621], [4.11, 5.695, 10.628], [4.875, 5.684, 23.908], [1.256, 5.689, 20.205], [5.247, 2.188, 18.616], [6.314, 9.187, 22.382], [10.48, 2.291, 18.639], [6.719, 3.5, 18.057], [9.456, 7.158, 18.69], [7.945, 0.424, 19.865], [2.668, 7.318, 19.825], [3.176, 0.52, 15.294], [1.493, 7.487, 18.162], [3.946, 3.552, 17.971], [2.433, 5.686, 23.857], [1.063, 2.186, 22.376], [10.126, 9.186, 23.908], [5.199, 0.437, 22.09], [3.789, 5.733, 19.598], [4.947, 10.294, 14.93], [6.497, 9.275, 20.22], [10.448, 7.436, 22.094], [5.397, 9.352, 18.269], [5.2, 7.435, 22.095], [6.857, 7.942, 18.021], [10.449, 3.937, 22.092], [10.505, 9.055, 18.651], [2.433, 2.186, 23.85], [10.066, 1.958, 16.59], [8.979, 3.934, 23.485], [6.316, 2.186, 22.387], [7.752, 3.853, 19.706], [10.126, 5.685, 23.908], [7.765, 7.559, 19.74], [4.899, 8.963, 16.398], [5.199, 3.934, 22.094], [2.475, 0.433, 21.895], [9.373, 4.24, 18.582], [1.064, 5.686, 22.382], [2.433, 9.189, 23.855], [3.727, 3.933, 23.483], [7.684, 2.188, 23.864], [7.727, 3.931, 21.901], [7.115, 10.076, 15.174], [2.792, 3.953, 19.702], [0.283, 5.668, 18.22], [7.727, 0.441, 21.901], [9.016, 2.219, 20.04], [7.726, 7.435, 21.9], [4.874, 9.185, 23.906], [3.727, 0.434, 23.48], [6.513, 2.137, 20.264], [6.313, 5.684, 22.384], [10.195, 9.392, 16.577], [3.728, 7.434, 23.484], [7.684, 9.189, 23.855], [0.134, 0.573, 14.105], [2.477, 3.937, 21.896], [3.834, 8.938, 19.512], [8.978, 7.435, 23.484], [10.127, 2.184, 23.905], [10.448, 0.435, 22.09], [9.043, 9.159, 20.104], [1.32, 2.098, 20.208], [4.874, 2.183, 23.909], [3.85, 2.199, 20.122], [1.345, 9.226, 20.225], [2.721, 0.428, 19.713], [7.684, 5.687, 23.857], [6.793, 0.484, 18.075], [7.001, 5.7, 20.172], [2.476, 7.435, 21.9], [1.064, 9.186, 22.38], [8.98, 0.435, 23.485], [7.46, 0.417, 12.866], [5.283, 5.385, 17.031], [9.424, 0.385, 18.495], [7.357, 7.622, 15.565], [1.193, 0.474, 15.95], [1.418, 0.465, 18.17], [9.244, 4.042, 15.316], [5.743, 1.658, 14.296], [8.546, 0.366, 16.516], [0.257, 5.642, 16.267], [1.365, 3.856, 18.266], [4.177, 0.548, 18.204], [1.306, 7.533, 15.401], [2.569, 3.272, 15.781]]}, "run_times": ["melt and quench of 2 cells with the learned potential PET-MAD, 64 runs (158 atoms): 1,978 to 5,809 s each on 4 vCPUs (AMD EPYC, Intel Xeon).", "r²SCAN relaxation, 126 runs (158 atoms): 113 to 1,008 s each on 16 vCPUs (AMD EPYC, Intel Xeon).", "HSE06 single point, 3 runs (158 atoms): 393 to 486 s each on 16 vCPUs (AMD EPYC)."]}